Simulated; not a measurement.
{"formula": "NbNiSe5", "space_group": "Cmcm", "property": "relaxed structure and formation energy", "method": {"name": "r²SCAN+rVV10", "program": "dft", "known_error": "On layered crystals in our tests, it missed measured formation enthalpies by 0.08 eV per atom and volumes by 1.9% on average. Its competing phases and elements may have used any of our builds. Put on one zero, their energies agreed within 0.13 meV per atom in nine of ten, but about one magnetic run in fifty ended in another state."}, "notes": ["A learned potential took the relaxation's first steps, and DFT finished it. No distortion of lower symmetry was looked for, except any that an order of spins or orbitals brings, so the crystal may be unstable against one.", "The hull is built from a list of measured and predicted phases of these elements, in the same method. Most of those were relaxed by a learned potential and then loosely by DFT, which in a few left the potential's cell as it was.", "In our tests the cohesive energies of 22 transition metals missed by 0.4 eV per atom on average, and a compound carries its elements' errors in proportion.", "The states at the Fermi level are averaged over about 0.1 eV.", "A label such as Se1 counts that element's sites, in the structure's order.", "The formation energy is relative to ferromagnetic fcc Ni, bcc Nb and trigonal Se.", "Our list of phases has no other structure of this formula, so none was compared."], "structure": {"cell": {"a": 3.441, "b": 12.601, "c": 13.771}, "sites": [["Ni", "4a", 0, 0, 0], ["Nb", "4c", 0, 0.4955, 0.25], ["Se", "4c", 0, 0.8392, 0.25], ["Se", "8f", 0, 0.104, 0.1435], ["Se", "8f", 0, 0.3967, 0.0742]], "relaxed_in": "r²SCAN+rVV10", "before_relaxation": {"source": "a guess, made by putting other elements into another crystal's structure, and relaxing or resizing it with learned potentials", "space_group": "Cmcm", "cell": {"a": 3.476, "b": 12.726, "c": 13.881}, "sites": [["Ni", "4a", 0, 0, 0], ["Nb", "4c", 0, 0.4976, 0.25], ["Se", "4c", 0, 0.8423, 0.25], ["Se", "8f", 0, 0.1044, 0.1425], ["Se", "8f", 0, 0.4006, 0.0744]]}}, "values": {"formation_energy_eV_per_atom": -0.594, "energy_above_hull_meV_per_atom": 12, "cohesive_energy_eV_per_atom": 4.19, "band_gap_eV": 0.0, "states_at_fermi_level_per_eV_per_atom": 0.22, "unenhanced_sommerfeld_coefficient_mJ_per_K2_per_mol_of_atoms": 0.53, "density_g_per_cm3": 6.08, "volume_Å3_per_atom": 21.32, "magnetic_order": "none", "dimensions_of_bonding": 2, "is_polar": false, "nearest_neighbours_Å": {"Ni–Se": 2.37, "Nb–Se": 2.61}, "neighbours": {"Ni": "6 Se (2 at 2.37 and 4 at 2.39 Å) [NiSe₆ octahedron, angles 87 to 93°]", "Nb": "8 Se (2 at 2.61, 4 at 2.64 and 2 at 2.72 Å)", "Se1": "2 Nb at 2.61 Å (82° apart) and 4 Se at 3.06 Å", "Se2": "1 Ni at 2.37 Å, 2 Nb at 2.64 Å and 1 Se at 2.93 Å", "Se3": "2 Ni at 2.39 Å (92° apart), 1 Nb at 2.72 Å and 2 Se at 3.06 Å"}, "shortest_distances_of_other_pairs_Å": {"Ni–Ni": 3.44, "Nb–Nb": 3.44, "Ni–Nb": 3.85}, "lowest_mixture_of_other_formulas": [{"formula": "NbSe3", "space_group": "P2_1/m", "share_of_atoms": 0.571, "formation_energy_eV_per_atom": -0.801, "structure_is_from": "the Materials Project"}, {"formula": "NiSe2", "space_group": "Pa-3", "share_of_atoms": 0.429, "formation_energy_eV_per_atom": -0.346, "structure_is_from": "the Materials Project"}], "energy_above_that_mixture_meV_per_atom": 12}, "notes_on_the_results": {"notes": ["Through its 6 Se, Ni shares edges with 2 Ni and 4 Nb. Through its 8 Se, Nb shares faces with 2 Nb, and edges with 4 Ni.", "The strongest bonds, judged by their lengths, form layers, and the shortest contact between those is Se–Se at 3.73 Å.", "The relaxed crystal is itself among the listed phases, one built by analogy with a form of NbNiTe₅.", "No lower state came from starting with parallel or opposed spins.", "Its electrons could fill whole bands, but these overlap the next by at least 1.81 eV."]}, "run_times": {"relaxation_and_ground_state": ["The learned potential PET-OMat, first guess at the structure, which DFT may not use (14 atoms): 10 s on 4 vCPUs (AMD EPYC).", "r²SCAN+rVV10 single point (14 atoms, 40 k-points, spin-polarised): 17 s on 4 vCPUs (AMD EPYC).", "r²SCAN+rVV10 single point, 10 runs (light settings): from 5 s (14 atoms, 225 k-points) to 38 s (28 atoms, 96 k-points, spin-polarised) on 16 vCPUs (AMD EPYC), summing to 3.2 min.", "r²SCAN+rVV10 relaxation, 2 runs (14 atoms): 19 s (324 k-points, 4 steps) and 28 s (225 k-points, 8 steps) on 16 vCPUs (AMD EPYC).", "r²SCAN+rVV10 single point with band energies (14 atoms, 225 k-points, bands at 147 k-points): 19 s on 16 vCPUs (AMD EPYC).", "Together these used 70 vCPU-minutes."]}}